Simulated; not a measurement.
{"formula": "Ta3Mo", "space_group": "P2_1/m", "property": "Bader charges", "method": {"name": "r²SCAN, with Bader's analysis of the density", "program": "our DFT code", "known_error": "In our tests on over 100 crystals, our DFT code's and VASP's mean charges of an element differed by 0.01 e in the median, and by about 0.3 e at most, in perchlorates, where our DFT code's match a calculation with all the electrons."}, "notes": ["Sites are numbered by element in the order of the structure's list, and are given only where an element's atoms differ by 0.05 e or more.", "A Bader charge is not an oxidation state: in a salt it's usually smaller, and in an alloy it also counts how the atoms share the space.", "Our own script averages the atoms' charges, and gives any maximum of the density on a bond between two like atoms of a non-metal or metalloid to those atoms.", "Electrons between the atoms, as in an electride, count as an atom's unless the density has a maximum there.", "The values leave out spin–orbit coupling."], "values": {"mean_charges_e": {"Ta": 0.22, "Mo": -0.66}, "charges_of_unlike_sites_e": {"Ta1": 0.07, "Ta2": 0.27, "Ta3": 0.32}, "mean_basin_volumes_Å3": {"Ta": 17.0, "Mo": 18.3}}, "structure": {"cell": {"a": 5.412, "b": 4.617, "c": 5.652, "beta": 100.53}, "sites": [["Ta", "2e", 0.1091, 0.25, 0.4262], ["Ta", "2e", 0.141, 0.25, 0.9354], ["Ta", "2e", 0.6205, 0.25, 0.6908], ["Mo", "2e", 0.6265, 0.25, 0.1915]], "relaxed_in": "r²SCAN", "starting_structure": "a calculated one from the Alexandria database"}, "ground_state": {"method": "r²SCAN", "program": "our DFT code", "energy_above_hull_meV_per_atom": 10, "magnetic_order": "none"}, "run_times": {"this_property": ["Our DFT code, r²SCAN single point with Bader charges (8 atoms, 648 k-points): 18 s on 16 vCPUs (AMD EPYC)."]}}